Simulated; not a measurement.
{"formula": "Ca2PtO4", "space_group": "Pbam", "property": "spin–orbit splittings at the band edges", "method": {"name": "r²SCAN with spin–orbit coupling", "program": "dft", "known_error": "In our tests on 11 semiconductors with no atom heavier than tellurium, r²SCAN's split-off energies were typically 5% under the measured ones (in Carrier and Wei, arXiv:cond-mat/0403409), while its gaps are usually too narrow, and its spin splittings have had only one test against measurement (Sakano et al., arXiv:1205.3005)."}, "notes": ["The bands, and so the gap, were made self-consistent with spin–orbit coupling, with no atom moved.", "The crystal has an inversion, which with time reversal keeps every level twofold, so no band's spins are split.", "Coordinates of k are in the reciprocal axes of the conventional cell.", "The remaining notes are on the crystal's structure and ground state.", "In our tests on compounds of Rh, Ir, Pd, Pt or Au with oxygen or a halogen, the gap in r²SCAN was typically 30 to 50% narrower than HSE06's, which may itself be too wide."], "values": {"r²SCAN_gap_without_the_coupling_eV": 1.41, "r²SCAN_gap_with_the_coupling_eV": 1.46, "valence_top_at": "Γ", "conduction_bottom_at": "near k = (0.5, 0, 0.32)", "valence_spin_splitting_meV": 0, "valence_spin_splitting_coefficient_α_eV_Å": 0, "conduction_spin_splitting_meV": 0, "conduction_spin_splitting_coefficient_α_eV_Å": 0}, "structure": {"cell": {"a": 5.736, "b": 9.49, "c": 3.226}, "sites": [["Ca", "4g", 0.0781, 0.3154, 0], ["Pt", "2b", 0, 0, 0.5], ["O", "4g", 0.2127, 0.048, 0], ["O", "4h", 0.137, 0.8026, 0.5]], "relaxed_in": "r²SCAN", "starting_structure": "a calculated one from the Open Quantum Materials Database"}, "ground_state": {"method": "r²SCAN", "program": "dft", "energy_above_hull_meV_per_atom": 0, "magnetic_order": "none"}, "notes_on_the_results": {"notes": ["Without the coupling, neither edge is a threefold level that lies clear of the other bands, so no split-off energy is given."]}, "run_times": {"this_property": ["r²SCAN+SOC single point with band energies (14 atoms, 60 k-points, with a search for the band edges over many further k-points): 11 s on 16 vCPUs (AMD EPYC)."]}}